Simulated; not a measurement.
{"formula": "CoPd6Cu5", "space_group": "Immm", "property": "relaxed structure and formation energy", "method": {"name": "r²SCAN", "program": "dft", "known_error": "On magnetic metals in our tests, it missed measured formation enthalpies by 0.08 eV per atom and volumes by 2% on average. Its competing phases and elements may have used any of our builds. Put on one zero, their energies agreed within 0.13 meV per atom in nine of ten, but about one magnetic run in fifty ended in another state."}, "notes": ["A learned potential took the relaxation's first steps, and DFT finished it. No distortion of lower symmetry was looked for, except any that an order of spins or orbitals brings, so the crystal may be unstable against one.", "The hull is built from a list of measured and predicted phases of these elements, in the same method. Most of those were relaxed by a learned potential and then loosely by DFT, which in a few left the potential's cell as it was.", "In our tests the cohesive energies of 22 transition metals missed by 0.4 eV per atom on average, and a compound carries its elements' errors in proportion.", "The states at the Fermi level are averaged over about 0.1 eV.", "A label such as Pd1 counts that element's sites, in the structure's order.", "The formation energy is relative to ferromagnetic fcc Co (lower in r²SCAN than its usual form), fcc Pd (ferromagnetic in r²SCAN, unlike the real metal; the moments lower that metal by about 10 meV per Pd atom) and fcc Cu.", "Our list of phases has no other structure of this formula, so none was compared.", "r²SCAN puts the magnetic metals Cr, Fe and Co too low in energy beside many of their compounds, so one that has been made can seem unstable, most of all where that element is among its competing phases. In our tests, the formation energies of CoSb, Co₂P, Zr₂Co, HfCo₂, FeGe, FeSi and Cr₃Si lay about 0.1 to 0.2 eV per atom above measured ones, but those of Pt's alloys with Cr or Fe (CrPt₃, FePt, FePt₃ and Fe₃Pt) lay about as far below.", "r²SCAN can give a metal moments that are too large, or that the real one lacks, and can choose the wrong order."], "structure": {"cell": {"a": 4.222, "b": 5.965, "c": 12.651}, "sites": [["Co", "2a", 0, 0, 0], ["Pd", "4h", 0, 0.2496, 0.5], ["Pd", "8l", 0, 0.2496, 0.1661], ["Cu", "2d", 0.5, 0, 0.5], ["Cu", "4i", 0, 0, 0.3328], ["Cu", "4j", 0.5, 0, 0.1674]], "relaxed_in": "r²SCAN", "before_relaxation": {"source": "a calculated one from the Alexandria database", "space_group": "Immm", "cell": {"a": 4.268, "b": 6.025, "c": 12.825}, "sites": [["Co", "2a", 0, 0, 0], ["Pd", "4h", 0, 0.2512, 0.5], ["Pd", "8l", 0, 0.2491, 0.1656], ["Cu", "2d", 0.5, 0, 0.5], ["Cu", "4i", 0, 0, 0.3326], ["Cu", "4j", 0.5, 0, 0.1675]]}}, "values": {"formation_energy_eV_per_atom": -0.107, "energy_above_hull_meV_per_atom": 0, "cohesive_energy_eV_per_atom": 4.17, "band_gap_eV": 0.0, "states_at_fermi_level_per_eV_per_atom": 0.52, "unenhanced_sommerfeld_coefficient_mJ_per_K2_per_mol_of_atoms": 1.23, "density_g_per_cm3": 10.58, "volume_Å3_per_atom": 13.28, "magnetic_order": "ferromagnetic", "kind_of_order_is_decided_in_this_method": true, "net_moment_μB_per_formula_unit": 2.88, "dimensions_of_bonding": 3, "is_polar": false, "nearest_neighbours_Å": {"Co–Pd": 2.58, "Pd–Cu": 2.58}, "neighbours": {"Co": "8 Pd (4 at 2.58 and 4 at 2.59 Å) and 6 Cu (2 at 2.98 and 4 at 2.99 Å)", "Pd1": "6 Cu (2 at 2.58 and 4 at 2.59 Å), 2 Co at 2.59 Å and 6 Pd (5 at 2.98 and 1 at 2.99 Å)", "Pd2": "1 Co at 2.58 Å, 7 Cu (5 at 2.58 and 2 at 2.59 Å) and 6 Pd (3 at 2.98 and 3 at 2.99 Å)", "Cu1": "8 Pd at 2.58 Å, 2 Co at 2.98 Å and 4 Cu at 2.99 Å", "Cu2": "8 Pd (2 at 2.58 and 6 at 2.59 Å) and 6 Cu (2 at 2.97, 2 at 2.98 and 2 at 2.99 Å)", "Cu3": "8 Pd (6 at 2.58 and 2 at 2.59 Å), 4 Cu (2 at 2.97 and 2 at 2.98 Å) and 2 Co at 2.99 Å"}, "lowest_mixture_of_other_formulas": [{"formula": "PdCu", "space_group": "Pm-3m", "share_of_atoms": 0.833, "formation_energy_eV_per_atom": -0.124, "structure_is_from": "the Materials Project"}, {"formula": "CoPd2", "space_group": "I4/mmm", "share_of_atoms": 0.125, "formation_energy_eV_per_atom": -0.025, "structure_is_from": "Alexandria"}, {"formula": "Co", "share_of_atoms": 0.042}], "energy_above_that_mixture_meV_per_atom": -1}, "run_times": {"relaxation_and_ground_state": ["The learned potential PET-OMat, first guess at the structure, which DFT may not use (12 atoms): 7 s on 4 vCPUs (AMD EPYC).", "r²SCAN single point, 2 runs (12 atoms): 12 s (320 k-points, light settings) and 21 s (64 k-points, spin-polarised) on 4 vCPUs (Intel Xeon).", "r²SCAN single point, 12 runs (spin-polarised): from 12 s (12 atoms, 432 k-points, light settings) to 1.9 min (48 atoms, 80 k-points, light settings) on 16 vCPUs, summing to 8.5 min.", "r²SCAN relaxation (12 atoms, 243 k-points, spin-polarised, 5 steps): 23 s on 16 vCPUs (Intel Xeon).", "r²SCAN single point (48 atoms, 140 k-points, spin-polarised): 34 min on 16 vCPUs (AMD EPYC).", "r²SCAN single point (24 atoms, 270 k-points, spin-polarised): 12 min on 32 vCPUs (Intel Xeon).", "r²SCAN single point, out of memory (48 atoms, 140 k-points, spin-polarised): 2 s on 16 vCPUs (Intel Xeon).", "r²SCAN single point with band energies (12 atoms, 560 k-points, bands at 233 k-points, spin-polarised): 42 s on 16 vCPUs (AMD EPYC).", "Together these used 18 vCPU-hours."]}}